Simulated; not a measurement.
{"material": "R-3m Pt₃Te₄(0001) on Fd-3m LuRh₂(111)", "family": "joints between two conductors", "design": {"substrate": "LuRh2", "film": "Pt3Te4", "fit": 1}, "method": "One abrupt interface between two stoichiometric slabs in vacuum, at 0 K, with the film strained to the substrate. Indices are on the axes of each space group's standard setting. Each crystal was relaxed beforehand in r²SCAN+rVV10 in VASP. The learned potential PET-MAD ranked its faces and endings, and with D3 chose the arrangement, and but for magnetic metals and some other magnets set the film's thinning and inner displacements and each slab's far face, which DFT holds as they are. r²SCAN+rVV10 in our DFT code (PAW, 480 eV, dipole correction) relaxed up to 6 Å on each side of the interface, and the same atoms of each slab alone, for up to three pairs of endings. The values are those of the pair with the highest work of separation less the cost of its two cuts, which is the potential's less what the bare slabs gain in DFT.", "check_against_measurements": {"summary": "The works were compared with published values for 30 pairs. The 6 pairs of solid elements, whose values rest on estimated surface energies, were 0.27 J/m² off (root mean square), but the 24 of a metal on a carbide, nitride or boride, mostly measured as liquid drops and then raised by 28% (the median by which the solid metals' calculated surface energies exceed their liquids' measured surface tensions), were 1.3 J/m² too high on average, and their differences hardly beat predicting none (1.15 against 1.26 J/m²). The work functions of 41 faces, nearly all of elements, were 0.31 eV off, and 0.11 eV too low on average. Works between other compounds, and the distance, are unchecked. About a fifth of the library was added after this comparison: most of its magnets, ordered alloys and semimetals, every crystal of over 24 atoms, and those with Pr, Nd or a noble gas.", "properties": {"work of separation": {"bar": "missed, with an error in a change of 1.18 J/m², against a bar of 0.45 and 1.44 for predicting no change", "least_change_taken_as_resolved": "1.45 J/m²"}, "contact potential": {"bar": "missed, with an error in a change of 0.41 eV, against a bar of 0.30 and 0.82 for predicting no change", "least_change_taken_as_resolved": "0.45 eV"}}}, "known_limit": "Where our DFT code holds a lanthanide's 4f shell in the core, it uses pslibrary's PAW files with an added f projector. That projector was set by agreement with VASP, so a repeat in VASP isn't wholly independent.", "warnings": ["The 4f electrons of Lu are held in the core, as for a trivalent atom, by pslibrary's PAW files with an added f projector that was set by agreement with VASP.", "Nothing tests how far the two crystals would react in time, or whether this interface could be grown. Other faces, endings or oxygen contents can give very different values."], "substrate": {"formula": "LuRh2", "space_group": "Fd-3m", "lattice_lengths_A": [7.389, 7.389, 7.389], "face": "(111)", "cells_in_the_ending": 1, "outer_planes_before_relaxing": "Lu, Rh at 0.5 Å, Lu at 1.1 Å, Rh₃ at 2.7 Å", "on_the_relaxed_bare_face": "each element's outermost atom lies at a depth of 0.0 Å for Lu and 0.3 Å for Rh", "bare_work_function_eV": 3.84}, "film": {"formula": "Pt3Te4", "space_group": "R-3m", "lattice_lengths_A": [3.997, 3.997, 36.232], "face": "(0001)", "cells_in_the_ending": 1, "outer_planes_before_relaxing": "Te, Pt at 1.2 Å, Pt at 2.7 Å", "on_the_relaxed_bare_face": "each element's outermost atom lies at a depth of 0.0 Å for Te and 1.2 Å for Pt", "note": "The lattice lengths are the unstrained crystal's, and the bare levels the strained film's.", "bare_work_function_eV": 4.75}, "fit": "7 cells of Pt₃Te₄(0001) on 4 of LuRh₂(111), with [1-540] along [10-1], in 94.6 Å² and 121 atoms; the film is strained by −1.2% and −1.2% in the plane and +1.9% along its normal", "values": {"work_of_separation_J_per_m2": 2.24, "shortest_distance_across_A": 2.49, "contact_potential_eV": 0.91}, "standard_errors": {}, "definitions": {"work_of_separation_J_per_m2": "The energy to part the interface into two relaxed slabs, with the film still strained.", "shortest_distance_across_A": "The shortest distance between an atom of the substrate and one of the film.", "contact_potential_eV": "The film's work function less the substrate's, on the bare faces that join."}, "search": ["the learned potential PET-MAD, with D3's dispersion, relaxed 96 placings of 6 pairs of endings, and has a work of separation of 2.19 J/m² for this one", "LuRh₂ ends, before relaxing and in one cell of its face, in Lu, Rh at 0.5 Å, Lu at 1.1 Å, Rh₃ at 2.7 Å", "Pt₃Te₄ ends, before relaxing and in one cell of its face, in Te, Pt at 1.2 Å, Pt at 2.7 Å"], "other_endings": ["in the same DFT with LuRh₂ ending in Rh₃, Lu at 1.6 Å, Rh at 2.1 Å, Lu at 2.7 Å, which ranks 0.26 J/m² behind: contact potential −0.50 eV and work of separation 1.97 J/m², with a bare work function of 5.24 eV for LuRh₂ and Te–Rh nearest across (its joined cell's furthest atom, of Lu, moved 0.33 Å)", "in the same DFT with Pt₃Te₄ ending in Te, Pt at 1.4 Å, Te at 2.8 Å, which ranks 0.30 J/m² behind: contact potential +0.81 eV and work of separation 1.93 J/m², with a bare work function of 4.65 eV for Pt₃Te₄ and Te–Rh nearest across (its joined cell's furthest atom, of Te, moved 0.41 Å)"], "bonding": "shortest distance across 2.49 Å (Te–Rh, the film's atom first); contacts within 1.17 times their covalent radii and 0.7 Å of both atoms' shortest: Te–Rh 7.4 per nm² at 2.49–2.80 Å, Te–Lu 12.7 per nm² at 2.83–3.18 Å, Pt–Lu 3.2 per nm² at 3.33–3.34 Å", "structure": {"cell_A": [[10.45, 0.0, 0.0], [-5.225, 9.05, 0.0], [0.0, 0.0, 35.84]], "symbols": "Rh Rh Rh Lu Rh Lu Rh Rh Rh Lu Rh Lu Rh Rh Rh Lu Rh Lu Rh Rh Rh Lu Rh Lu Rh Rh Rh Lu Rh Lu Rh Rh Rh Lu Rh Lu Rh Rh Rh Lu Rh Lu Rh Rh Rh Lu Rh Lu Rh Rh Rh Lu Rh Lu Rh Rh Rh Lu Rh Lu Rh Rh Rh Lu Rh Lu Rh Rh Rh Lu Rh Lu Te Pt Te Te Pt Pt Te Te Pt Te Te Pt Pt Te Te Pt Te Te Pt Pt Te Te Pt Te Te Pt Pt Te Te Pt Te Te Pt Pt Te Te Pt Te Te Pt Pt Te Te Pt Te Te Pt Pt Te", "substrate_atoms": 72, "positions_from_the_learned_potential_A": [[3.93, 0.75, 6.64], [1.29, 0.75, 6.64], [2.61, 3.04, 6.64], [-0.0, 3.01, 7.83], [2.61, 1.51, 8.69], [5.22, 9.05, 9.12], [1.3, 2.27, 10.78], [-1.29, 2.27, 10.77], [-2.61, 9.04, 10.78], [0.0, 0.0, 12.38], [0.01, 3.08, 12.94], [2.62, 1.51, 13.31], [-1.34, 3.75, 15.07], [1.28, 3.82, 15.12], [-0.01, 1.49, 14.95], [2.61, 1.7, 16.39], [5.22, 9.05, 17.11], [-0.26, 2.79, 17.47], [1.32, 5.27, 6.64], [-1.32, 5.27, 6.64], [0.0, 7.56, 6.64], [-2.61, 7.54, 7.83], [0.0, 6.03, 8.69], [7.84, 4.52, 9.12], [-1.31, 6.79, 10.78], [-3.91, 6.79, 10.77], [0.0, 4.51, 10.78], [-2.61, 4.53, 12.38], [-2.56, 7.5, 12.94], [0.0, 6.03, 13.45], [-3.92, 8.31, 14.96], [-1.29, 8.35, 15.06], [-2.53, 6.04, 15.13], [-0.0, 6.03, 16.71], [-2.55, 4.56, 17.39], [-2.67, 7.9, 17.48], [9.16, 0.75, 6.64], [6.52, 0.75, 6.64], [7.84, 3.04, 6.64], [5.22, 3.01, 7.83], [7.84, 1.51, 8.69], [-0.0, 9.05, 9.12], [6.52, 2.27, 10.78], [3.93, 2.27, 10.77], [2.61, 9.04, 10.78], [5.23, 0.0, 12.38], [5.22, 3.02, 12.98], [7.83, 1.51, 13.31], [3.92, 3.78, 15.14], [6.56, 3.78, 15.12], [5.24, 1.49, 15.12], [7.7, 1.39, 16.39], [0.0, 8.99, 17.39], [5.24, 3.02, 17.65], [6.55, 5.27, 6.64], [3.91, 5.27, 6.64], [5.23, 7.56, 6.64], [2.61, 7.54, 7.83], [5.23, 6.03, 8.69], [2.61, 4.52, 9.12], [3.91, 6.79, 10.78], [1.32, 6.79, 10.77], [5.23, 4.51, 10.78], [2.61, 4.53, 12.38], [2.55, 7.52, 12.94], [5.22, 6.03, 13.32], [1.28, 8.23, 15.14], [3.94, 8.29, 14.95], [2.65, 6.0, 15.06], [5.42, 5.96, 16.39], [2.55, 4.56, 17.39], [2.95, 7.41, 17.47], [7.47, 2.59, 29.2], [5.23, 3.02, 27.77], [5.98, 0.87, 26.35], [7.49, 2.56, 23.62], [5.24, 3.02, 22.41], [6.64, 4.62, 20.89], [7.63, 2.58, 19.34], [3.74, 1.29, 29.2], [1.5, 1.73, 27.77], [-2.98, 8.62, 26.35], [3.71, 1.29, 23.62], [1.54, 1.71, 22.24], [3.14, 3.44, 20.9], [3.65, 1.16, 19.34], [1.5, 7.76, 29.2], [-0.74, 8.19, 27.77], [0.0, 6.04, 26.35], [1.53, 7.78, 23.54], [-0.76, 8.22, 22.33], [5.92, 0.99, 20.89], [1.19, 7.9, 19.61], [0.0, 0.0, 29.2], [8.22, 0.43, 27.77], [3.74, 7.33, 26.35], [-5.22, 9.05, 23.5], [8.21, 0.48, 22.24], [-0.64, 2.22, 20.78], [-5.22, 9.05, 19.61], [-2.24, 6.47, 29.2], [5.98, 6.9, 27.77], [6.72, 4.74, 26.35], [-2.26, 6.48, 23.54], [5.94, 6.87, 22.24], [-2.97, 8.51, 20.78], [-2.19, 6.13, 19.61], [0.75, 3.88, 29.2], [-1.49, 4.31, 27.77], [-0.74, 2.16, 26.35], [0.75, 3.85, 23.55], [-1.5, 4.28, 22.33], [0.01, 6.04, 20.96], [1.03, 4.08, 19.62], [4.48, 5.17, 29.2], [2.24, 5.6, 27.77], [2.99, 3.45, 26.35], [4.5, 5.2, 23.62], [2.28, 5.61, 22.33], [3.64, 7.38, 20.78], [4.41, 5.31, 19.34]], "relaxed_positions_A": [[3.93, 0.75, 6.64], [1.29, 0.75, 6.64], [2.61, 3.04, 6.64], [-0.0, 3.01, 7.83], [2.61, 1.51, 8.69], [5.22, 9.05, 9.12], [1.3, 2.27, 10.78], [-1.29, 2.27, 10.77], [-2.61, 9.04, 10.78], [0.0, 0.0, 12.38], [0.01, 3.1, 12.94], [2.63, 1.51, 13.3], [-1.36, 3.77, 15.06], [1.25, 3.82, 15.13], [-0.03, 1.5, 14.94], [2.59, 1.69, 16.39], [5.23, 9.05, 17.08], [-0.27, 2.78, 17.49], [1.32, 5.27, 6.64], [-1.32, 5.27, 6.64], [0.0, 7.56, 6.64], [-2.61, 7.54, 7.83], [0.0, 6.03, 8.69], [7.84, 4.52, 9.12], [-1.31, 6.79, 10.78], [-3.91, 6.79, 10.77], [0.0, 4.51, 10.78], [-2.61, 4.53, 12.38], [-2.53, 7.5, 12.94], [0.01, 6.03, 13.43], [-3.91, 8.33, 14.94], [-1.28, 8.33, 15.08], [-2.57, 6.05, 15.11], [-0.0, 6.04, 16.69], [-2.57, 4.57, 17.39], [-2.69, 7.9, 17.5], [9.16, 0.75, 6.64], [6.52, 0.75, 6.64], [7.84, 3.04, 6.64], [5.22, 3.01, 7.83], [7.84, 1.51, 8.69], [-0.0, 9.05, 9.12], [6.52, 2.27, 10.78], [3.93, 2.27, 10.77], [2.61, 9.04, 10.78], [5.23, 0.0, 12.38], [5.23, 3.01, 12.97], [7.83, 1.51, 13.29], [3.89, 3.76, 15.1], [6.53, 3.78, 15.11], [5.24, 1.48, 15.1], [7.69, 1.4, 16.38], [0.03, 8.99, 17.41], [5.23, 3.02, 17.61], [6.55, 5.27, 6.64], [3.91, 5.27, 6.64], [5.23, 7.56, 6.64], [2.61, 7.54, 7.83], [5.23, 6.03, 8.69], [2.61, 4.52, 9.12], [3.91, 6.79, 10.78], [1.32, 6.79, 10.77], [5.23, 4.51, 10.78], [2.61, 4.53, 12.38], [2.54, 7.5, 12.94], [5.24, 6.02, 13.29], [1.31, 8.24, 15.13], [3.95, 8.28, 14.93], [2.65, 6.0, 15.08], [5.39, 5.97, 16.37], [2.55, 4.54, 17.39], [2.97, 7.43, 17.5], [7.49, 2.57, 29.17], [5.25, 3.0, 27.74], [6.0, 0.85, 26.32], [7.49, 2.55, 23.64], [5.23, 3.01, 22.47], [6.63, 4.62, 20.91], [7.61, 2.58, 19.33], [3.76, 1.28, 29.17], [1.52, 1.71, 27.74], [-2.96, 8.6, 26.32], [3.7, 1.27, 23.62], [1.53, 1.7, 22.26], [3.15, 3.43, 20.92], [3.64, 1.18, 19.32], [1.52, 7.74, 29.17], [-0.72, 8.17, 27.74], [0.03, 6.02, 26.32], [1.54, 7.77, 23.55], [-0.77, 8.2, 22.35], [5.92, 0.99, 20.92], [1.14, 7.9, 19.61], [0.02, -0.02, 29.17], [8.24, 0.41, 27.74], [3.76, 7.31, 26.32], [-5.22, 9.05, 23.49], [8.21, 0.46, 22.27], [-0.64, 2.21, 20.76], [-5.22, 9.05, 19.57], [-2.21, 6.45, 29.17], [6.0, 6.88, 27.74], [6.74, 4.73, 26.32], [-2.27, 6.49, 23.54], [5.94, 6.87, 22.26], [-2.97, 8.49, 20.76], [-2.19, 6.07, 19.6], [0.77, 3.86, 29.17], [-1.47, 4.29, 27.74], [-0.72, 2.14, 26.32], [0.74, 3.83, 23.53], [-1.51, 4.26, 22.35], [0.01, 6.02, 20.98], [1.07, 4.1, 19.61], [4.5, 5.15, 29.17], [2.27, 5.59, 27.74], [3.01, 3.43, 26.32], [4.5, 5.21, 23.64], [2.29, 5.61, 22.35], [3.63, 7.38, 20.77], [4.42, 5.32, 19.31]], "largest_force_eV_per_A": 0.015}, "run_times": ["structure search with the learned potential PET-MAD and D3 (121 atoms): 213 s on 16 vCPUs (Intel Xeon).", "r²SCAN+rVV10 relaxation of a slab in our DFT code, 5 runs (72 to 121 atoms): 354 to 2,577 s each on 16 vCPUs (Intel Xeon).", "r²SCAN+rVV10 single point of a slab in our DFT code, 5 runs (72 to 121 atoms): 452 to 3,624 s each on 16 vCPUs (Intel Xeon).", "r²SCAN+rVV10 relaxation of a slab in our DFT code, 2 runs (49 atoms): 79 to 103 s each on 16 vCPUs (Intel Xeon).", "r²SCAN+rVV10 single point of a slab in our DFT code, 2 runs (49 atoms): 77 to 315 s each on 16 vCPUs (Intel Xeon)."]}